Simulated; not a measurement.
{"formula": "LaPtAlN", "space_group": "P4/nmm", "property": "orbital make-up of the electronic states", "method": {"name": "r²SCAN, with Löwdin's projections of the states", "program": "our DFT code", "known_error": "In our tests on 61 crystals, our DFT code and VASP agreed within 0.05 eV on a centre and 1 point on a share nine times in ten, but another choice of orbitals often changes a share by 10 to 60% of itself, and typically moves a centre by 0.1 eV, or by 0.3 for an early metal's d and 0.7 for a metal's p."}, "notes": ["Our DFT code projects the states on free atoms' orbitals, made orthogonal by Löwdin's method, and our own script averages over energy, so counts and shares are approximate.", "A shell's centre is the mean energy of the middle 80% of its filled states, over all its element's atoms, and its marks are the means around their 10% and 90% points. Its count includes its share of the bonds, so a formally empty shell has one too.", "What a shell has below the lowest energy that is counted, as in the 2s bands of N, O and F, is left out, so its count can be short.", "Energies are from the Fermi level, and states are counted down to −12 eV. A shell may have gaps between its marks, so its centre is a mean and needn't be a level. Weight in a distant band can pull a mark far out, and the centre too.", "Densities of states are of both spins, and are converged to about 5%, except beside narrow peaks and in dips. Those at the Fermi level are averaged over about 0.1 eV, so beside a steep edge they take in its tail.", "The rest of the states lies in shells that aren't named, such as most elements' outer s, or in no orbital, as between the atoms. Most metals' empty p shells aren't projected on, so their neighbours' counts and shares take in part of that weight.", "The d shell of La is wide enough to take in part of the neighbours' states, so its weight in the filled states and at the Fermi level can be too high.", "The f shell of La is empty in the free atom, so its count is mixed in from other states, and its weight in the filled states and at the Fermi level depends much on the projection.", "These states are calculated without spin–orbit coupling, which would split Pt 5d."], "structure": {"origin_choice": 2, "cell": {"a": 3.994, "c": 8.786}, "sites": [["La", "2c", 0.25, 0.25, 0.3543], ["Pt", "2a", 0.75, 0.25, 0], ["Al", "2c", 0.25, 0.25, 0.8357], ["N", "2c", 0.25, 0.25, 0.6242]], "relaxed_in": "r²SCAN", "starting_structure": "a calculated one from the Alexandria database"}, "values": {"filled_shells": {"La 5d": {"electrons_per_atom": 1.6, "centre_eV": -3.07, "lower_mark_eV": -5.3, "upper_mark_eV": -0.4}, "La 4f": {"electrons_per_atom": 0.2, "centre_eV": -2.53, "lower_mark_eV": -4.4, "upper_mark_eV": -0.3}, "Pt 5d": {"electrons_per_atom": 9.0, "centre_eV": -3.95, "lower_mark_eV": -6.0, "upper_mark_eV": -2.2}, "Al 3p": {"electrons_per_atom": 1.8, "centre_eV": -3.81, "lower_mark_eV": -7.1, "upper_mark_eV": -0.7}, "N 2p": {"electrons_per_atom": 4.1, "centre_eV": -3.27, "lower_mark_eV": -4.5, "upper_mark_eV": -2.3}}, "states_at_the_fermi_level_per_eV_per_atom": 0.32, "mean_states_per_eV_per_atom_in_ranges_from_the_fermi_level": {"−1.5 to 0 eV": 0.26, "−0.3 to 0 eV": 0.36, "0 to 0.3 eV": 0.3, "0 to 1.5 eV": 0.34}, "shares_at_the_fermi_level_percent": {"La 5d": 31, "Al 3p": 23, "Pt 5d": 14, "N 2p": 11, "La 4f": 6, "the rest": 15}, "states_at_the_fermi_level_per_eV_per_atom_of_its_element": {"La 5d": 0.4, "La 4f": 0.077, "Pt 5d": 0.19, "Al 3p": 0.29, "N 2p": 0.14}}, "ground_state": {"method": "r²SCAN", "program": "our DFT code", "energy_above_hull_meV_per_atom": 99, "magnetic_order": "none"}, "notes_on_the_results": {"notes": ["Within 1.5 eV of the Fermi level the density of states, per eV and atom and averaged over about 0.1 eV, is highest (0.48) at +1.15 eV. Within 1.5 eV of the Fermi level it is lowest (0.17) at the lower end of that range."]}, "run_times": {"this_property": ["Our DFT code, r²SCAN single point with density of states (8 atoms, 324 k-points, 2,312-point k-mesh for the density of states): 8 s on 16 vCPUs (AMD EPYC)."]}}